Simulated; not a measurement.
{"material": "amorphous Hf₇₃Si₂₇ oxide", "family": "amorphous high-κ oxides", "design": {"base": "Hf", "second": "Si", "second_percent": 27, "third": null, "third_percent": 0, "fourth": null, "fourth_percent": 0, "nitrogen": 0}, "nominal_atomic_percent": {"Hf": 24.33, "O": 66.67, "Si": 9.0}, "method": "One cell of this glass, which learned potentials quenched from the melt and DFT then relaxed. One cell's values scatter about the glass's. Springs kept the hot anions from pairing. So fast a quench leaves more disorder than a real glass has, and the composition may really crystallise or unmix. VASP then calculated the cells in r²SCAN+rVV10 at one k-point, without spin. A cell counts as relaxed if no force is over 0.15 eV/Å. A learned potential proposes how the ions follow a strain or a field, and directions in which it slides are pinned. That can leave one cell's modulus a fifth too high. The moduli are Voigt's averages, an upper bound. Neighbours are counted within 1.32 times the cation's usual distance to its three nearest anions, and their means are over the cations. The mean bond length averages each kind of bond's median. The formation energy is from the elements' crystals and molecules, whose runs had their own cutoff and k-meshes, with no correction. The electrons' responses are plain r²SCAN's. The spectrum is of independent electrons on a finer mesh, with the empty bands raised by HSE06's shift. Tauc's line is fitted where α is 30,000 to 200,000 per cm, and no gap is given where it ends well below the cells' lowest transitions. The index is at 633 nm, from ε∞ in a finite field, with that spectrum's dispersion.", "check_against_measurements": {"summary": "Against measurements on dense films and bulk glasses of oxides and oxynitrides, this method's mean error, and its root-mean-square error in a change, were: density 1% low and 5% (45 cases); Young's modulus 18% low and 21% (29 cases); index 1% high and 3% (34 cases); dielectric constant κ 3% low and 37% (76 cases); Tauc gap 13% low and 23% (31 cases, and 1 with no value). Over amorphous materials of all sorts, they were 1% high and 2% for 50 bond lengths, and 1% high and 13% for 53 coordination numbers. No formation energy or thermal conductivity was compared.", "properties": {"density": {"bar": "met", "least_change_taken_as_resolved": "12%"}, "Young's modulus": {"bar": "missed, with an error in a change of 21% (23% among films), against a bar of 11% and 64% for predicting no change", "least_change_taken_as_resolved": "26%"}, "refractive index": {"bar": "missed, with an error in a change of 4.1% among films, against a bar of 3.5% and 19% for predicting no change", "least_change_taken_as_resolved": "7%"}, "dielectric constant κ": {"bar": "missed, with an error in a change of 37% (45% among films), against a bar of 15% and 90% for predicting no change", "least_change_taken_as_resolved": "57%"}, "Tauc gap": {"bar": "missed, with an error in a change of 23%, against a bar of 9% and 39% for predicting no change", "least_change_taken_as_resolved": "26%"}, "mean bond length": {"bar": "missed, with an error in a change of 2.7% among films, against a bar of 2% and 22% for predicting no change", "least_change_taken_as_resolved": "4%"}, "mean coordination number": {"bar": "missed, with an error in a change of 13% (15% among films), against a bar of 10% and 69% for predicting no change", "least_change_taken_as_resolved": "17%"}}}, "atoms_in_the_cell": {"Hf": 24, "O": 66, "Si": 9}, "density_g_per_cm3": 7.787, "youngs_modulus_gpa": 119.531, "mean_coordination": 5.879, "mean_bond_length_angstrom": 2.032, "formation_energy_ev_per_atom": -3.502, "static_dielectric_constant": 15.025, "refractive_index": 1.967, "tauc_gap_ev": 5.64, "bulk_modulus_gpa": 104.308, "shear_modulus_gpa": 45.657, "electronic_dielectric_constant": 3.771, "hse06_gap_between_levels_at_gamma_ev": 5.577, "failures": [], "structure_from_the_learned_potential": {"cubic_cell_side_angstrom": 10.724, "positions_angstrom": {"Hf": [[5.683, 4.227, 5.453], [8.89, 0.697, 1.492], [6.346, 5.191, 8.343], [9.296, 3.117, 9.432], [2.314, 1.765, 1.57], [2.709, 6.909, 0.536], [2.808, 1.698, 5.61], [10.508, 0.491, 7.661], [4.325, 9.619, 1.024], [7.632, 1.799, 6.189], [0.013, 3.153, 4.845], [4.543, 6.938, 3.13], [2.313, 1.923, 8.951], [10.471, 6.027, 10.533], [5.565, 1.275, 3.072], [7.172, 7.018, 0.495], [8.004, 6.731, 5.026], [4.849, 3.862, 0.684], [2.745, 9.563, 3.959], [2.767, 4.363, 3.545], [3.076, 5.35, 8.173], [10.142, 8.306, 2.407], [7.814, 4.268, 2.259], [0.928, 6.905, 4.967]], "O": [[1.451, 3.73, 1.933], [3.051, 2.7, 10.659], [9.476, 9.933, 8.792], [5.295, 7.807, 1.019], [6.35, 5.28, 1.127], [6.311, 2.965, 2.0], [0.916, 4.908, 4.491], [0.78, 7.081, 1.26], [1.751, 2.515, 4.015], [2.69, 6.409, 4.035], [9.822, 10.216, 3.215], [9.741, 6.946, 3.789], [7.979, 8.643, 1.917], [7.487, 0.76, 2.82], [4.85, 5.119, 3.825], [4.37, 8.272, 4.791], [3.704, 3.431, 5.208], [5.639, 9.692, 2.885], [2.243, 3.592, 8.041], [0.802, 8.653, 9.81], [10.03, 5.168, 8.689], [0.326, 1.826, 9.279], [4.001, 0.433, 4.679], [0.975, 1.799, 6.51], [8.84, 5.796, 1.17], [8.928, 1.787, 7.824], [6.241, 2.331, 4.7], [7.575, 4.869, 4.156], [3.824, 6.968, 7.245], [3.28, 8.644, 10.121], [1.29, 0.165, 4.516], [8.924, 2.737, 0.897], [2.181, 8.523, 5.847], [3.904, 2.791, 2.392], [5.331, 0.66, 0.971], [5.69, 2.617, 10.033], [9.468, 1.474, 4.891], [6.545, 7.172, 3.344], [7.049, 3.491, 6.86], [1.754, 10.505, 8.309], [9.999, 4.023, 6.45], [9.981, 9.808, 0.729], [3.567, 5.522, 1.669], [2.438, 0.18, 10.686], [1.254, 5.951, 6.955], [6.733, 6.03, 6.422], [9.193, 7.657, 10.251], [6.364, 0.511, 6.896], [0.989, 8.493, 3.609], [4.738, 4.536, 7.25], [6.745, 6.849, 9.361], [3.217, 0.1, 2.351], [0.222, 1.593, 1.613], [3.163, 8.326, 2.192], [1.769, 5.995, 9.805], [7.687, 0.754, 10.548], [4.381, 9.474, 7.182], [7.721, 8.787, 4.669], [9.773, 3.618, 2.987], [3.819, 1.305, 7.499], [7.7, 4.165, 9.379], [10.091, 10.04, 6.06], [5.361, 0.065, 9.274], [4.479, 5.188, 9.734], [9.69, 6.612, 6.292], [10.638, 4.056, 0.111]], "Si": [[10.597, 3.237, 1.582], [10.368, 0.034, 4.654], [6.127, 1.105, 10.321], [10.437, 5.419, 7.137], [9.946, 9.073, 10.008], [5.0, 0.151, 7.659], [3.731, 8.251, 6.335], [6.974, 8.793, 3.237], [2.055, 9.678, 9.666]]}}, "structure_relaxed_by_dft": {"cubic_cell_side_angstrom": 10.605, "positions_angstrom": {"Hf": [[5.673, 4.227, 5.426], [8.716, 0.493, 1.667], [6.77, 5.127, 8.108], [8.977, 2.41, 9.569], [2.2, 1.738, 1.456], [2.741, 6.626, 0.372], [2.74, 1.763, 5.613], [10.333, 0.225, 7.518], [4.233, 9.495, 0.859], [7.564, 1.675, 5.966], [10.439, 3.434, 4.899], [4.598, 6.923, 2.993], [2.15, 1.803, 8.708], [10.269, 5.754, 10.408], [5.258, 1.233, 3.052], [7.11, 6.956, 0.664], [7.909, 6.86, 4.822], [4.677, 3.849, 0.733], [2.867, 9.469, 3.829], [2.686, 4.438, 3.587], [3.078, 5.257, 8.059], [10.161, 8.205, 2.17], [7.601, 4.157, 2.295], [0.938, 7.034, 4.89]], "O": [[1.354, 3.644, 1.95], [2.945, 2.61, 10.44], [9.253, 9.492, 8.586], [5.189, 7.688, 0.901], [6.138, 5.22, 1.232], [6.121, 2.838, 1.996], [0.797, 5.084, 4.373], [0.791, 6.79, 1.225], [1.553, 2.737, 4.29], [2.716, 6.449, 4.034], [9.762, 10.112, 3.153], [9.56, 7.039, 3.563], [7.861, 8.954, 1.777], [7.225, 0.366, 3.079], [4.876, 5.164, 3.84], [4.455, 8.189, 4.699], [3.693, 3.51, 5.233], [5.309, 9.539, 2.809], [2.357, 3.469, 7.746], [0.764, 8.417, 9.736], [9.688, 6.05, 8.543], [0.216, 1.528, 9.261], [3.995, 0.528, 4.646], [1.05, 1.576, 6.721], [8.622, 5.541, 1.173], [8.767, 1.506, 7.658], [6.139, 2.341, 4.602], [7.5, 4.893, 4.142], [3.88, 6.73, 6.972], [3.26, 8.386, 9.851], [1.416, 0.288, 4.389], [8.664, 2.538, 1.187], [2.265, 8.54, 5.732], [3.722, 2.757, 2.404], [5.381, 0.608, 0.959], [5.641, 2.681, 9.911], [9.483, 1.487, 4.855], [6.637, 7.299, 3.07], [7.241, 3.46, 6.605], [1.692, 10.209, 8.161], [10.05, 4.177, 6.689], [9.954, 9.875, 0.596], [3.467, 5.4, 1.789], [2.441, 0.017, 10.534], [1.312, 6.096, 6.903], [6.815, 6.071, 6.324], [9.132, 7.603, 0.033], [6.274, 0.486, 6.79], [1.061, 8.513, 3.448], [4.989, 4.461, 7.448], [6.789, 6.615, 9.398], [3.246, 0.199, 2.269], [0.146, 1.506, 1.716], [3.116, 8.231, 2.048], [1.603, 5.73, 9.603], [7.66, 0.872, 10.29], [4.422, 9.236, 7.164], [7.506, 8.87, 4.663], [9.594, 3.669, 3.032], [3.755, 1.186, 7.439], [8.042, 3.995, 9.152], [10.114, 9.781, 5.828], [5.307, 0.034, 9.201], [4.041, 5.308, 9.906], [9.663, 6.712, 6.0], [10.355, 3.745, 0.071]], "Si": [[10.371, 3.14, 1.654], [10.4, 0.084, 4.532], [6.042, 1.155, 10.18], [10.336, 5.713, 7.125], [9.809, 8.888, 9.914], [4.956, 0.074, 7.578], [3.785, 8.1, 6.206], [6.9, 9.138, 3.171], [2.023, 9.405, 9.502]]}}, "run_times": ["melt and quench on the learned potential PET-MAD-S 1.6, 4 runs (99 to 102 atoms): 4,210 to 7,754 s each on 4 vCPUs (AMD EPYC, Intel Xeon).", "r²SCAN+rVV10 relaxation in VASP, 6 runs (99 to 102 atoms): 311 to 1,944 s each on 16 vCPUs (AMD EPYC, Intel Xeon).", "r²SCAN response to a field in VASP, 4 runs (99 to 102 atoms): 719 to 2,258 s each on 16 vCPUs (AMD EPYC, Intel Xeon).", "r²SCAN+rVV10 force constants in VASP, 4 runs (99 to 102 atoms): 598 to 860 s each on 16 vCPUs (AMD EPYC, Intel Xeon).", "r²SCAN+rVV10 elastic constants in VASP, 5 runs (99 to 102 atoms): 877 to 1,392 s each on 16 vCPUs (AMD EPYC, Intel Xeon).", "HSE06 levels in VASP, 4 runs (99 to 102 atoms): 152 to 245 s each on 16 vCPUs (AMD EPYC, Intel Xeon).", "r²SCAN optical spectrum in VASP, 4 runs (99 to 102 atoms): 516 to 1,072 s each on 16 vCPUs (AMD EPYC, Intel Xeon).", "melt and quench on the learned potential PET-MAD-S 1.6 (with VASP's single points, to correct its pressure), 2 runs (99 atoms): 3,587 to 3,646 s each on 4 vCPUs (Intel Xeon).", "r²SCAN+rVV10 elastic constants in VASP, with no result: 1,846 s on 16 vCPUs (AMD EPYC)."]}